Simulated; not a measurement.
{"formula": "Li5TaO5", "space_group": "C2/c", "property": "infrared spectrum", "method": {"name": "r²SCAN, from the harmonic vibrations at Γ and the Born charges", "program": "dft", "known_error": "In our tests of r²SCAN on 200 measured infrared and Raman lines of 41 crystals, half of the frequencies were within 1.6% and nine in ten within 7%, soft ones worst, but no intensity was compared with a measurement."}, "notes": ["By symmetry, the optical modes are 15Ag + 18Bg, seen in Raman spectra alone; and 14Au + 16Bu, seen in infrared spectra alone.", "Only a few kinds of bond are examined in naming a mode's motion, so it may also stretch others.", "The lines are at their harmonic, transverse frequencies. Stability away from Γ wasn't calculated. Intensities are areas, averaged over directions and for a mole of the formula as it's written. A relative one has the largest as 100, and is null where symmetry forbids the line. Brackets give the direction of the field that is absorbed. Only the main shares of the kinetic energy are given.", "The values leave out spin–orbit coupling.", "The remaining notes are on the crystal's structure and ground state.", "In a wide-gap oxide of Ti, V, Nb, Ta, Mo or W, the gap in r²SCAN is typically 0 to 15% below the measured edge of absorption, by our tests."], "caution": "Some of these results are doubtful; see the notes after them.", "structure": {"cell": {"a": 5.664, "b": 9.209, "c": 8.971, "beta": 104.5}, "sites": [["Li", "4e", 0, 0.1703, 0.25], ["Li", "8f", 0.1243, 0.3256, 0.0601], ["Li", "8f", 0.1583, 0.1148, 0.5415], ["Ta", "4e", 0, 0.5875, 0.25], ["O", "4e", 0, 0.3855, 0.25], ["O", "8f", 0.1586, 0.3312, 0.6061], ["O", "8f", 0.1871, 0.1127, 0.0883]], "relaxed_in": "r²SCAN", "starting_structure": "a calculated one from the Materials Project"}, "values": {"infrared_active_lines": 30, "strongest_line_cm-1": 654, "its_intensity_km_per_mol": 876, "total_intensity_km_per_mol": 6698, "highest_polar_longitudinal_frequency_cm-1": 845, "lines": [{"frequency_cm-1": 71, "symmetry": "Bg", "relative_intensity": null, "raman_active": true, "kinetic_energy": "Ta 50%, O 45%", "motion": "shifts TaO₅ groups"}, {"frequency_cm-1": 119, "symmetry": "Ag", "relative_intensity": null, "raman_active": true, "kinetic_energy": "Ta 79%, O 19%", "motion": "shifts TaO₅ groups"}, {"frequency_cm-1": 132, "symmetry": "Bg", "relative_intensity": null, "raman_active": true, "kinetic_energy": "Ta 76%, O 21%", "motion": "shifts TaO₅ groups"}, {"frequency_cm-1": 138, "symmetry": "Bu (⊥ b)", "relative_intensity": 7, "raman_active": false, "kinetic_energy": "O 82%, Li 18%", "motion": "turns TaO₅ groups"}, {"frequency_cm-1": 145, "symmetry": "Bg", "relative_intensity": null, "raman_active": true, "kinetic_energy": "O 58%, Ta 37%", "motion": "turns TaO₅ groups"}, {"frequency_cm-1": 161, "symmetry": "Au (∥ b)", "relative_intensity": 0, "raman_active": false, "kinetic_energy": "O 64%, Li 36%"}, {"frequency_cm-1": 201, "symmetry": "Bu (⊥ b)", "relative_intensity": 3, "raman_active": false, "kinetic_energy": "O 60%, Li 39%"}, {"frequency_cm-1": 218, "symmetry": "Ag", "relative_intensity": null, "raman_active": true, "kinetic_energy": "O 71%, Li 28%"}, {"frequency_cm-1": 224, "symmetry": "Ag", "relative_intensity": null, "raman_active": true, "kinetic_energy": "O 89%", "motion": "bends TaO₅ groups"}, {"frequency_cm-1": 235, "symmetry": "Bu (⊥ b)", "relative_intensity": 1, "raman_active": false, "kinetic_energy": "Li 55%, O 34%"}, {"frequency_cm-1": 237, "symmetry": "Au (∥ b)", "relative_intensity": 19, "raman_active": false, "kinetic_energy": "Li 65%, O 29%"}, {"frequency_cm-1": 237, "symmetry": "Bg", "relative_intensity": null, "raman_active": true, "kinetic_energy": "O 78%, Li 22%", "motion": "turns TaO₅ groups"}, {"frequency_cm-1": 246, "symmetry": "Bu (⊥ b)", "relative_intensity": 39, "raman_active": false, "kinetic_energy": "Li 42%, O 38%, Ta 20%"}, {"frequency_cm-1": 260, "symmetry": "Au (∥ b)", "relative_intensity": 4, "raman_active": false, "kinetic_energy": "O 63%, Li 33%", "motion": "bends TaO₅ groups"}, {"frequency_cm-1": 263, "symmetry": "Bg", "relative_intensity": null, "raman_active": true, "kinetic_energy": "Li 71%, O 28%"}, {"frequency_cm-1": 291, "symmetry": "Bu (⊥ b)", "relative_intensity": 33, "raman_active": false, "kinetic_energy": "O 59%, Li 21%, Ta 20%", "motion": "bends TaO₅ groups"}, {"frequency_cm-1": 295, "symmetry": "Bg", "relative_intensity": null, "raman_active": true, "kinetic_energy": "Li 62%, O 37%"}, {"frequency_cm-1": 300, "symmetry": "Au (∥ b)", "relative_intensity": 4, "raman_active": false, "kinetic_energy": "O 45%, Li 38%, Ta 17%", "motion": "bends TaO₅ groups"}, {"frequency_cm-1": 313, "symmetry": "Bg", "relative_intensity": null, "raman_active": true, "kinetic_energy": "O 61%, Li 39%", "motion": "bends TaO₅ groups"}, {"frequency_cm-1": 316, "symmetry": "Ag", "relative_intensity": null, "raman_active": true, "kinetic_energy": "Li 92%"}, {"frequency_cm-1": 316, "symmetry": "Bu (⊥ b)", "relative_intensity": 7, "raman_active": false, "kinetic_energy": "O 64%, Li 33%", "motion": "bends TaO₅ groups"}, {"frequency_cm-1": 323, "symmetry": "Bu (⊥ b)", "relative_intensity": 12, "raman_active": false, "kinetic_energy": "Li 75%, O 23%"}, {"frequency_cm-1": 325, "symmetry": "Ag", "relative_intensity": null, "raman_active": true, "kinetic_energy": "Li 67%, O 31%"}, {"frequency_cm-1": 336, "symmetry": "Bg", "relative_intensity": null, "raman_active": true, "kinetic_energy": "O 70%, Li 22%", "motion": "bends TaO₅ groups"}, {"frequency_cm-1": 353, "symmetry": "Au (∥ b)", "relative_intensity": 3, "raman_active": false, "kinetic_energy": "Li 84%, O 16%"}, {"frequency_cm-1": 362, "symmetry": "Au (∥ b)", "relative_intensity": 44, "raman_active": false, "kinetic_energy": "Li 56%, O 44%"}, {"frequency_cm-1": 363, "symmetry": "Ag", "relative_intensity": null, "raman_active": true, "kinetic_energy": "Li 52%, O 45%"}, {"frequency_cm-1": 369, "symmetry": "Bg", "relative_intensity": null, "raman_active": true, "kinetic_energy": "Li 61%, O 38%"}, {"frequency_cm-1": 378, "symmetry": "Bu (⊥ b)", "relative_intensity": 88, "raman_active": false, "kinetic_energy": "Li 74%, O 26%"}, {"frequency_cm-1": 384, "symmetry": "Ag", "relative_intensity": null, "raman_active": true, "kinetic_energy": "Li 83%, O 17%"}, {"frequency_cm-1": 387, "symmetry": "Bu (⊥ b)", "relative_intensity": 32, "raman_active": false, "kinetic_energy": "Li 56%, O 43%"}, {"frequency_cm-1": 390, "symmetry": "Bg", "relative_intensity": null, "raman_active": true, "kinetic_energy": "Li 84%"}, {"frequency_cm-1": 399, "symmetry": "Bu (⊥ b)", "relative_intensity": 11, "raman_active": false, "kinetic_energy": "Li 59%, O 38%"}, {"frequency_cm-1": 403, "symmetry": "Ag", "relative_intensity": null, "raman_active": true, "kinetic_energy": "Li 90%"}, {"frequency_cm-1": 404, "symmetry": "Bg", "relative_intensity": null, "raman_active": true, "kinetic_energy": "O 56%, Li 44%"}, {"frequency_cm-1": 411, "symmetry": "Au (∥ b)", "relative_intensity": 59, "raman_active": false, "kinetic_energy": "Li 77%, O 23%"}, {"frequency_cm-1": 422, "symmetry": "Bg", "relative_intensity": null, "raman_active": true, "kinetic_energy": "Li 69%, O 28%"}, {"frequency_cm-1": 430, "symmetry": "Au (∥ b)", "relative_intensity": 3, "raman_active": false, "kinetic_energy": "Li 67%, O 32%"}, {"frequency_cm-1": 433, "symmetry": "Bu (⊥ b)", "relative_intensity": 45, "raman_active": false, "kinetic_energy": "O 69%, Li 31%", "motion": "bends TaO₅ groups"}, {"frequency_cm-1": 453, "symmetry": "Au (∥ b)", "relative_intensity": 0, "raman_active": false, "kinetic_energy": "Li 68%, O 32%"}, {"frequency_cm-1": 464, "symmetry": "Bg", "relative_intensity": null, "raman_active": true, "kinetic_energy": "Li 63%, O 34%"}, {"frequency_cm-1": 466, "symmetry": "Bu (⊥ b)", "relative_intensity": 49, "raman_active": false, "kinetic_energy": "Li 91%"}, {"frequency_cm-1": 468, "symmetry": "Ag", "relative_intensity": null, "raman_active": true, "kinetic_energy": "Li 59%, O 41%"}, {"frequency_cm-1": 479, "symmetry": "Bg", "relative_intensity": null, "raman_active": true, "kinetic_energy": "Li 71%, O 27%"}, {"frequency_cm-1": 485, "symmetry": "Ag", "relative_intensity": null, "raman_active": true, "kinetic_energy": "Li 72%, O 26%"}, {"frequency_cm-1": 504, "symmetry": "Bg", "relative_intensity": null, "raman_active": true, "kinetic_energy": "Li 90%"}, {"frequency_cm-1": 508, "symmetry": "Au (∥ b)", "relative_intensity": 6, "raman_active": false, "kinetic_energy": "Li 92%"}, {"frequency_cm-1": 510, "symmetry": "Ag", "relative_intensity": null, "raman_active": true, "kinetic_energy": "Li 75%, O 25%"}, {"frequency_cm-1": 520, "symmetry": "Bu (⊥ b)", "relative_intensity": 27, "raman_active": false, "kinetic_energy": "O 63%, Li 37%"}, {"frequency_cm-1": 526, "symmetry": "Bu (⊥ b)", "relative_intensity": 79, "raman_active": false, "kinetic_energy": "Li 88%"}, {"frequency_cm-1": 530, "symmetry": "Ag", "relative_intensity": null, "raman_active": true, "kinetic_energy": "O 53%, Li 47%"}, {"frequency_cm-1": 542, "symmetry": "Bg", "relative_intensity": null, "raman_active": true, "kinetic_energy": "O 52%, Li 48%"}, {"frequency_cm-1": 570, "symmetry": "Au (∥ b)", "relative_intensity": 7, "raman_active": false, "kinetic_energy": "O 80%, Li 19%"}, {"frequency_cm-1": 584, "symmetry": "Bu (⊥ b)", "relative_intensity": 16, "raman_active": false, "kinetic_energy": "Li 54%, O 41%"}, {"frequency_cm-1": 606, "symmetry": "Bg", "relative_intensity": null, "raman_active": true, "kinetic_energy": "O 58%, Li 35%", "motion": "stretches Ta–O antisymmetrically"}, {"frequency_cm-1": 613, "symmetry": "Ag", "relative_intensity": null, "raman_active": true, "kinetic_energy": "O 79%, Li 21%", "motion": "stretches Ta–O antisymmetrically"}, {"frequency_cm-1": 620, "symmetry": "Au (∥ b)", "relative_intensity": 7, "raman_active": false, "kinetic_energy": "O 64%, Li 33%", "motion": "stretches Ta–O antisymmetrically"}, {"frequency_cm-1": 654, "symmetry": "Bu (⊥ b)", "relative_intensity": 100, "raman_active": false, "kinetic_energy": "O 87%", "motion": "stretches Ta–O antisymmetrically"}, {"frequency_cm-1": 721, "symmetry": "Ag", "relative_intensity": null, "raman_active": true, "kinetic_energy": "O 89%", "motion": "stretches Ta–O antisymmetrically"}, {"frequency_cm-1": 750, "symmetry": "Au (∥ b)", "relative_intensity": 55, "raman_active": false, "kinetic_energy": "O 79%", "motion": "stretches Ta–O antisymmetrically"}, {"frequency_cm-1": 770, "symmetry": "Bg", "relative_intensity": null, "raman_active": true, "kinetic_energy": "O 86%", "motion": "stretches Ta–O antisymmetrically"}, {"frequency_cm-1": 825, "symmetry": "Au (∥ b)", "relative_intensity": 3, "raman_active": false, "kinetic_energy": "O 95%", "motion": "stretches Ta–O symmetrically"}, {"frequency_cm-1": 832, "symmetry": "Ag", "relative_intensity": null, "raman_active": true, "kinetic_energy": "O 99%", "motion": "stretches Ta–O symmetrically"}]}, "ground_state": {"method": "r²SCAN", "program": "dft", "energy_above_hull_meV_per_atom": 42, "magnetic_order": "none"}, "notes_on_the_results": {"notes": ["The second strongest line, at 378 cm⁻¹, is 88% as strong as the strongest, so a small error could make them change places.", "The Born charges, as means over directions and each element's atoms, are 1.05 for Li, 4.30 for Ta and −1.91 for O. A line's dipole needn't follow from the mean Born charges, since their principal values run from 0.67 to 1.37 for Li, from 3.18 to 5.44 for Ta and from −3.11 to −1.04 for O.", "The remaining notes are on the crystal's structure and ground state.", "Another structure of this formula, one from the Materials Project in space group C2/m, lies 38 meV per atom below the crystal."]}, "run_times": {"this_property": ["r²SCAN DFPT Γ-point phonons, permittivity and Born charges with their ground state (22 atoms, 45 k-points, further k-points of its own for the field's response): 37 s on 16 vCPUs (AMD EPYC)."]}}